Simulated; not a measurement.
{"property": "formation energy and charge levels of a defect in a 2D semiconductor or insulator", "host": "monolayer MoSi₂N₄ (MoSi₂N₄ type (α₁))", "formula": "MoSi2N4", "defect": "Mo on an outer site of N", "symbol": "Mo_N", "series": ["Atoms on an outer site of N, in monolayer MoSi₂N₄, with what is put in changing", "Monolayers with Mo on the site of an anion, with the host changing"], "method": "Plane-wave PAW DFT in our DFT code, on a free-standing monolayer that repeats only in its plane, with no symmetry and no vibrations. r²SCAN+rVV10 made 84 rough relaxations in a cell of 112 sites at one k-point, from different sites, remade bonds, random moves and net spins, and from the lowest neutral shapes among 120 relaxations in the learned potential PET-MAD and in another. r²SCAN+rVV10 relaxed the lowest few at each charge in the main cell of 252 sites at Γ, and HSE06, which has no dispersion here, relaxed the lowest few of those, and each charge's shape at the next. r²SCAN+rVV10 also tried HSE06's lowest. rev-vdW-DF2 relaxed only r²SCAN+rVV10's lowest, or failing that HSE06's. Each of these three functionals has its own lattice, which is held. Forces were brought under 0.025 eV/Å. The charges from −2 to +2 were tried. The screened hybrid is a single point on HSE06's structure. It is r²SCAN with a share of exact exchange that follows the sheet's calculated screening, from 10% at short range to 100% at long range. Spin–orbit coupling is only in the values that name it, which are single points with any moment along the normal. Each listed charge's lowest state in the main cell was tested by our DFT code's search for lower electronic states. A charged cell is corrected to a lone defect by our own form of the dielectric-slab correction (after Komsa and others, Phys. Rev. X 4, 031044), with r²SCAN+rVV10's static polarisabilities and the far atoms' potentials.", "lab_check_and_known_error": "This kind missed its lab check for levels, sites and ionisation energies, and passed it for the type of doping. The levels were measured by tunnelling in Mo and W dichalcogenides on substrates, while these sheets are free, and are themselves uncertain by 0.1 to 0.35 eV. With spin–orbit shifts added, HSE06's one-electron levels missed 21 measured depths by 0.30 eV on average (14% of the gap, against a mark of 10%), mostly by being shallower, and ordered 87% of clearly different pairs rightly. Its charge transition levels missed 12 by 0.29 eV (15%), the screened hybrid's by 0.27 (14%), and both ordered only 55% rightly. HSE06 had the measured type of doping in 24 of 26 cases, and the site, shape or spin in 10 of 14, some of them measured on thicker crystals, and two hosts' ionisation energies missed by 3% on average. Before doubtful measurements were set aside those were 25 of 29, 10 of 15 and, for three hosts, 6%. No formation energy was checked against a measurement. In r²SCAN+rVV10, and mostly in Mo and W dichalcogenides, a cell about twice as large moved formation energies and levels by 0.02 eV on average (under 1% of the mean energy or gap), though a shallow carrier's can move by 0.2. In that functional VASP repeated 49 formation energies to 0.02 eV on average (0.7% of their mean size), and 99 levels to under 0.01 eV (0.3% of the gap). In 59 cases from across this kind, a search with three times the starts found an HSE06 state that was over 0.1 eV lower (4% of a typical gap) at 10 of 195 charges, by up to 0.85 eV, though at none in a Mo or W dichalcogenide.", "definitions": "A defect counts as named while its guests stay near their sites and no other atom leaves its own by most of a bond. Other defects of the same atoms, such as swaps, weren't searched in full. Charge transition levels are thermodynamic, between the lowest shapes and spins found at each charge, and include the weakly screened energy of charging a sheet in vacuum. Of the band gaps, only the screened hybrid's and G₀W₀'s have that energy too, so a level just beyond another method's edge (a negative depth) can be inside a free sheet's gap. The screened hybrid's depths can be a few tenths of an eV too large, as its gap is mostly wider than G₀W₀'s and lacks spin–orbit coupling. A substrate or a dielectric would narrow the gap, and make donors and acceptors shallower. A carrier spreads over the cell if its mean weight on the outer half of the atoms is over 60% of that on all. A charge that is only such a carrier isn't counted, and a method that doesn't hold a charge has no value for its levels. A defect that is positive at mid-gap acts as a donor, and one that is negative as an acceptor, while a neutral one may still be a deep trap. There two charges are given where a level lies within 0.1 eV, and a neutral defect's spread carrier counts as given up. The screening length is 2π times the in-plane polarisability. One-electron levels are Kohn–Sham eigenvalues above that method's valence band, aligned by the far atoms with no charge correction. They're among the ten bands on either side of the last filled one, less those that spread over the cell. Without spin or spin–orbit coupling each holds two electrons. HSE06's solid reservoirs have r²SCAN+rVV10's cells, which are scaled to its own minimum unless they hold layers, chains or molecules. In a limit that is rich in one of the host's elements, the monolayer sets the other's, and no further compound is considered. A method in which the monolayer is unstable against its elements has no such limits. Heights count from the bent sheet, and nearest atoms are in Å from the defect's middle, with z along the normal. Moments are Hirshfeld's. A small v is a vacancy.", "notes": ["At the charge +2, r²SCAN+rVV10 didn't hold a further hole at the defect.", "In r²SCAN+rVV10 the level to the charge +1 lies well inside the valence band, and isn't listed.", "At the charge -2, HSE06 didn't hold a further electron at the defect."], "host_values": {"lattice_constants_Å": {"HSE06": [2.883], "r²SCAN+rVV10": [2.89], "rev-vdW-DF2": [2.903]}, "bonds_in_HSE06_Å": {"Si–N": [1.73, 1.74], "Mo–N": [2.07]}, "band_gap_eV": {"HSE06": 2.28, "screened hybrid": 2.85, "r²SCAN+rVV10": 1.9, "rev-vdW-DF2": 1.77, "r²SCAN+rVV10 with spin–orbit coupling": 1.9, "G₀W₀ from r²SCAN, on HSE06's structure": 2.65}, "valence_band_from_the_vacuum_eV": {"HSE06": -5.79, "screened hybrid": -6.03, "r²SCAN+rVV10": -5.47, "rev-vdW-DF2": -5.58, "r²SCAN+rVV10 with spin–orbit coupling": -5.47}, "static_screening_length_in_r²SCAN+rVV10_Å": 49.4, "formation_energy_eV_per_formula_unit": {"HSE06": -7.01, "r²SCAN+rVV10": -7.9, "rev-vdW-DF2": -7.17}}, "formation_energy_when_neutral_eV": {"from bcc Mo and N₂ gas": {"HSE06": 7.07, "r²SCAN+rVV10": 7.58, "rev-vdW-DF2": 7.49}}, "charge_with_the_Fermi_level_at_mid_gap": {"HSE06": "0", "screened hybrid": "0", "r²SCAN+rVV10": "0", "rev-vdW-DF2": "0"}, "charges_stable_within_the_gap": {"HSE06": [0], "screened hybrid": [0, -1]}, "charge_transition_levels": [{"transition": "(0/-1)", "from_the_vacuum_eV": {"HSE06": -3.48, "screened hybrid": -3.46, "r²SCAN+rVV10": -3.54, "rev-vdW-DF2": -3.96, "r²SCAN+rVV10 with spin–orbit coupling": -3.55}, "above_the_valence_band_eV": {"HSE06": 2.31, "screened hybrid": 2.56, "r²SCAN+rVV10": 1.93, "rev-vdW-DF2": 1.62, "r²SCAN+rVV10 with spin–orbit coupling": 1.93}, "below_the_conduction_band_eV": {"HSE06": -0.03, "screened hybrid": 0.28, "r²SCAN+rVV10": -0.02, "rev-vdW-DF2": 0.15, "r²SCAN+rVV10 with spin–orbit coupling": -0.02}}], "agreement_of_the_methods": "HSE06, r²SCAN+rVV10 and rev-vdW-DF2 agree on the sign of the formation energy from the elements, and span 0.51 eV, or 7% of the largest. HSE06, screened hybrid, r²SCAN+rVV10 and rev-vdW-DF2 agree on its charge at mid-gap. From the vacuum, the 4 functionals' (0/-1) levels span 0.50 eV, or 22% of HSE06's gap.", "states": [{"charge": 0, "method": "HSE06", "net_spin_μB": 3, "structure": "One Mo lies 1.23 Å outwards from a site of N, with 3 Si at 2.39 Å.", "largest_moments_μB": ["Mo 2.60", "Si 0.06", "Si 0.06", "Si 0.06"], "Bader_charges_e": ["Mo +0.07"], "one_electron_levels_in_the_gap_eV": {"HSE06": ["2.25: up, empty, 76% on Mo, 14% on N, 10% on Si"], "r²SCAN+rVV10 with spin–orbit coupling": ["1.71: empty", "1.78: empty", "1.81: empty"]}, "nearest_atoms": ["Mo 0.00 0.00 4.71", "Si 1.45 0.84 3.02", "Si -1.45 0.84 3.02", "Si 0.00 -1.68 3.02", "N -1.43 0.83 1.27", "N 1.43 0.83 1.27", "N 0.00 -1.65 1.27", "N -1.47 -2.54 3.47", "N -1.47 2.55 3.47", "N 2.94 0.00 3.47", "N 1.47 2.55 3.47", "N 1.48 -2.54 3.47", "N -2.94 0.00 3.47"]}, {"charge": -1, "method": "HSE06", "net_spin_μB": 2, "structure": "One Mo lies 1.20 Å outwards and 0.12 Å sideways from a site of N, with 3 Si at 2.28 (×2) and 2.37 Å.", "largest_moments_μB": ["Mo 1.68", "Si 0.10"], "Bader_charges_e": ["Mo -0.34"], "one_electron_levels_in_the_gap_eV": {"HSE06": ["0.12 (×2): up, filled, 71% on Mo, 18% on N, 12% on Si", "0.68: up, filled, 67% on Mo, 17% on Si, 16% on N", "1.29: down, filled, 64% on Mo, 20% on Si, 15% on N"], "r²SCAN+rVV10 with spin–orbit coupling": ["0.18: filled", "0.24: filled", "0.81: filled", "1.31: filled"]}, "charge_correction_eV": 0.97, "nearest_atoms": ["Mo 0.00 0.06 4.70", "Si 0.00 -1.68 3.09", "Si 1.47 0.74 3.10", "Si -1.47 0.74 3.10", "N 0.00 -1.71 1.31", "N -1.45 0.77 1.30", "N 1.45 0.77 1.30", "N -1.48 -2.60 3.48", "N 1.48 -2.60 3.48", "N 1.48 2.50 3.49", "N -1.48 2.50 3.49", "N 3.01 -0.08 3.46", "N -3.01 -0.08 3.46"], "next_states_found": [{"higher_by_eV": {"HSE06": 0.2}, "net_spin_μB": 4, "structure": "One Mo lies 1.36 Å outwards from a site of N, with 3 Si at 2.42 Å."}]}], "run_times": ["r²SCAN+rVV10 single point in our DFT code (112 atoms): 21 s on 4 vCPUs (AMD EPYC).", "r²SCAN+rVV10 rough relaxations of the search, up to eight in turn, in our DFT code, 19 runs (112 atoms): 84 to 5,927 s each on 4 vCPUs (AMD EPYC, Intel Xeon).", "relaxations with a learned potential, and not DFT (112 atoms): 9 s on one shared H100.", "relaxations with the learned potential PET-MAD, and not DFT (112 atoms): 257 s on 16 vCPUs (Intel Xeon).", "r²SCAN+rVV10 single point in our DFT code, 4 runs (252 atoms): 46 to 601 s each on 16 vCPUs (AMD EPYC, Intel Xeon).", "r²SCAN+rVV10 relaxation in our DFT code, 7 runs (252 atoms): 144 to 2,497 s each on 16 vCPUs (AMD EPYC, Intel Xeon).", "HSE06 single point in our DFT code (252 atoms): 15 s on one H200.", "HSE06 relaxation in our DFT code, 3 runs (252 atoms): 574 to 1,300 s each on 16 vCPUs (AMD EPYC, Intel Xeon).", "r²SCAN+rVV10 relaxation in our DFT code, in which at least one calculation stopped for want of memory, 2 runs (252 atoms): 2,215 to 12,999 s each on 16 vCPUs (AMD EPYC, Intel Xeon).", "r²SCAN+rVV10 relaxation in our DFT code, 2 runs (252 atoms): 156 to 158 s each on one H100.", "HSE06 relaxation in our DFT code (252 atoms): 281 s on one H100.", "HSE06 search for a lower electronic state in our DFT code, in which at least one calculation stopped for want of memory, 2 runs (252 atoms): 1,164 to 4,221 s each on 16 vCPUs (AMD EPYC, Intel Xeon).", "HSE06 search for a lower electronic state in our DFT code, 2 runs (252 atoms): 1,059 to 1,254 s each on 60 vCPUs (AMD EPYC).", "r²SCAN+rVV10 search for a lower electronic state in our DFT code, 2 runs (252 atoms): 239 to 520 s each on 16 vCPUs (AMD EPYC, Intel Xeon).", "screened hybrid single point in our DFT code (252 atoms): 31 s on one H200.", "screened hybrid single point with a search for a lower electronic state in our DFT code, in which at least one calculation stopped for want of memory, 2 runs (252 atoms): 1,369 to 1,401 s each on 16 vCPUs (AMD EPYC).", "screened hybrid single point with a search for a lower electronic state in our DFT code, 2 runs (252 atoms): 2,126 to 5,077 s each on 60 vCPUs (AMD EPYC, Intel Xeon).", "rev-vdW-DF2 single point in our DFT code (252 atoms): 52 s on 16 vCPUs (AMD EPYC).", "rev-vdW-DF2 relaxation with a search for a lower electronic state in our DFT code, 2 runs (252 atoms): 337 to 519 s each on 16 vCPUs (AMD EPYC).", "r²SCAN+rVV10 spin–orbit single point in our DFT code (252 atoms): 25 s on one H200.", "r²SCAN+rVV10 spin–orbit single point with a search for a lower electronic state in our DFT code, 2 runs (252 atoms): 1,849 to 1,867 s each on 32 vCPUs (AMD EPYC 9755, Intel Xeon)."]}